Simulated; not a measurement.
{"formula": "Ce5Nb2O12", "space_group": "C2/m", "property": "magnetic ordering temperature, exchange couplings and magnons", "method": {"name": "r²SCAN+U (U = 1 eV on Ce) fit to collinear orders' energies, with a classical Monte Carlo", "program": "The DFT code and UppASD 6.0.2", "known_error": "Our tests had too few crystals with such spins to give its error."}, "notes": ["These values belong to the calculated collinear order, which may well not be the real one, and another order would have others.", "The Curie–Weiss temperature is much rougher than an ordering temperature, and can have the wrong sign where couplings compete.", "With a U the couplings and magnons may still be too strong. Classical spins order too low, which can hide that in the temperature.", "An element's sites are numbered as they come in the structure.", "The remaining notes are on the crystal's structure and ground state.", "In our tests on UO₂, CeO₂ and CeF₃, the gap in r²SCAN+U was about 1 to 3 eV too narrow (against the measured gaps in Chen and Kaltsoyannis, J. Phys. Chem. C 126, 11426, 2022; Lukens et al., Chemical Science, 2023; and Itoh et al., Journal of Luminescence, 2009).", "r²SCAN+U can choose the wrong magnetic order, or give one to a crystal that really has none."], "caution": "Some of these results are doubtful; see the notes after them.", "values": {"neel_temperature_K": null}, "structure": {"cell": {"a": 12.819, "b": 6.078, "c": 7.768, "beta": 107.63}, "sites": [["Ce", "2a", 0, 0, 0], ["Ce", "4i", 0.3086, 0, 0.1403], ["Ce", "4i", 0.3101, 0, 0.671], ["Nb", "4h", 0, 0.231, 0.5], ["O", "4i", -0.0012, 0, 0.3103], ["O", "4i", 0.4994, 0, 0.6755], ["O", "8j", 0.1559, 0.2507, 0.0773], ["O", "8j", 0.1593, 0.2621, 0.5789]], "relaxed_in": "r²SCAN+U (U = 1 eV on Ce)", "starting_structure": "a calculated one from the Alexandria database"}, "ground_state": {"method": "r²SCAN+U", "program": "dft", "energy_above_hull_meV_per_atom": 14, "magnetic_order": "antiferromagnetic", "kind_of_order_is_decided_in_this_method": false}, "notes_on_the_results": {"notes": ["The fit is too poor for any of the figures below to be given as a value. Such a misfit comes from couplings of more than two spins, from orbitals that are filled differently in different orders, or from longer couplings than could be fitted.", "The couplings are from the energies of collinear orders, with the relaxed crystal held. 57 runs were made, in cells of up to 38 atoms, of which 3 are left out, for moments that changed their sizes or directions. The k-meshes have 32 to 72 points.", "They are fitted to E = −Σ J e·e over pairs of unit vectors, so a positive J favours parallel spins. There are 7 couplings, out to 4.2 Å, which take in those of longer bonds. Of the couplings, 6 are too small to tell from none, and taken as none. The fit misses the energies by 11 meV per spin, where those energies span 39 meV per spin. The spins are Ce1 1.7, Ce2 0.9 and Ce3 0.8 μB, by the orders' net moments. Spin–orbit coupling is left out, and the functional describes the f moments of Ce badly, so what follows may be far from the truth.", "The chief couplings in meV, each with the first atom's number of such neighbours: Ce1–Ce2 +4.21 (2 at 3.77 Å).", "All of one atom's couplings add up to: Ce1 +8.41, Ce2 +4.21, Ce3 0.00 meV.", "In the model this order is stable against every small turn, so no spiral, canting or other order lies lower.", "In a classical Monte Carlo (UppASD) it is disordered even at a twenty-fifth of the 23 K of mean field, so no ordering temperature or magnons are given. Its couplings of over a twentieth of the strongest join the spins only into small groups. The Curie–Weiss temperature is +17 K for these classical spins.", "With the same couplings, quantum spins that all had one S would have mean-field and Curie–Weiss temperatures (S + 1)/S times as large as these classical ones. But the model's moments differ in size, and if the real spins do too, no such factor holds.", "The remaining notes are on the crystal's structure and ground state.", "The magnetic order is undecided, since the lowest states are too close to rank with confidence."]}, "run_times": {"this_property": ["r²SCAN+U single point, 57 runs (spin-polarised): from 37 s (19 atoms, 72 k-points) to 70 min (38 atoms, 36 k-points) on 16 vCPUs, summing to 9.2 h.", "UppASD, classical Heisenberg Monte Carlo temperature scan with the model's ground state and spin waves (10 spins and 4 couplings per cell, supercells of some thousands of spins): 4 s on 16 vCPUs (AMD EPYC).", "Together these used 147 vCPU-hours."]}}